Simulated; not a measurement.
{"series": "A metal's adatom takes a ligand from the terrace and desorbs (the metal and its face: W on W(110); the element that it takes: O; the atoms of that element that it already has: 2; its other ligands, which are O atoms: 0)", "what_changes": "the atoms of that element on the cell's terrace", "about": "These values are gathered from the members' own records, and the series may have further members that aren't given here. A pair of members is compared in the methods that have both. The methods disagree on it if two put it in opposite orders, each by more than any stated margin, and it's otherwise too close to tell if one is within that margin. Signs are counted likewise. A percentage is null where the mean size is within the margin. Agreement between methods doesn't show that they're right.", "quantities": [{"quantity": "the barrier to the ligand's uptake, from the lowest earlier minimum, in eV", "methods_and_checks": ["Plane-wave PAW DFT on slabs in the DFT code, with no zero-point terms. A learned potential proposed the structures, r²SCAN+rVV10 converged them, and any other method is a single point on those. This sort of step hasn't been checked against measurements. In a related check of 14 measured bonds of H, O, Cl and I atoms to metals, r²SCAN+rVV10 overbound by a mean 12% (28% in the four with a halogen), where RPBE erred by 5%. RPBE has no dispersion term, so can put a state that dispersion binds, as it does a large adsorbed molecule, far too high. The methods' agreement is therefore also counted without it. Each member's path starts from just one arrangement. So a difference of several tenths of an eV, or as much as a barrier itself, may only reflect the side from which the ligand comes, or a missed path."], "members": [{"member": "1", "note": "Its own record lists a doubt. It counts from a form of the surface 0.32 eV below the prepared one. The barrier counts from before a move of 5.3 Å to the path's start, whose own saddle wasn't located. ", "r²SCAN+rVV10": 1.47, "rev-vdW-DF2": 1.44, "RPBE": 1.58}, {"member": "4", "note": "Its own record lists a doubt. It counts from a form of the surface 0.60 eV below the prepared one. One of its adsorbed product's ligands still sits in a hollow of the terrace. The barrier counts from before a move of 2.6 Å to the path's start, whose own saddle wasn't located. Its path ends 0.18 eV above the lowest adsorbed product found. ", "r²SCAN+rVV10": 1.4, "rev-vdW-DF2": 1.33, "RPBE": 1.46}, {"member": "9", "note": "Its own record lists a doubt. It counts from a form of the surface 0.64 eV below the prepared one. The barrier's saddle is that of the approach across the terrace, with the new bond's atoms still 3.2 Å apart. Its path ends 0.17 eV above the lowest adsorbed product found.", "r²SCAN+rVV10": 1.3, "rev-vdW-DF2": 1.17, "RPBE": 1.13}], "agreement": {"margin": 0.03, "all methods but RPBE": {"on_each_member's_sign": {"agree": 3, "disagree": 0}, "on_each_pair's_order": {"agree": 3, "disagree": 0}}, "all methods": {"on_each_member's_sign": {"agree": 3, "disagree": 0}, "on_each_pair's_order": {"agree": 3, "disagree": 0}}, "rev-vdW-DF2 against r²SCAN+rVV10": {"on_each_member's_sign": {"agree": 3, "disagree": 0}, "on_each_pair's_order": {"agree": 3, "disagree": 0}, "mean_difference": -0.0767, "mean_absolute_difference_as_percent_of_the_mean_size": 5.5, "mean_absolute_difference_in_changes_between_members_as_percent_of_their_mean_size": 58.8}, "RPBE against r²SCAN+rVV10": {"on_each_member's_sign": {"agree": 3, "disagree": 0}, "on_each_pair's_order": {"agree": 3, "disagree": 0}, "mean_difference": 0.0, "mean_absolute_difference_as_percent_of_the_mean_size": 8.2, "mean_absolute_difference_in_changes_between_members_as_percent_of_their_mean_size": 164.7}}}, {"quantity": "the reaction energy of the ligand's uptake, to the lowest adsorbed product found, in eV", "methods_and_checks": ["Plane-wave PAW DFT on slabs in the DFT code, with no zero-point terms. A learned potential proposed the structures, r²SCAN+rVV10 converged them, and any other method is a single point on those. This sort of step hasn't been checked against measurements. In a related check of 14 measured bonds of H, O, Cl and I atoms to metals, r²SCAN+rVV10 overbound by a mean 12% (28% in the four with a halogen), where RPBE erred by 5%. RPBE has no dispersion term, so can put a state that dispersion binds, as it does a large adsorbed molecule, far too high. The methods' agreement is therefore also counted without it."], "members": [{"member": "1", "note": "Its own record lists a doubt. It counts from a form of the surface 0.32 eV below the prepared one.", "r²SCAN+rVV10": 1.13, "rev-vdW-DF2": 1.05, "RPBE": 0.82}, {"member": "4", "note": "Its own record lists a doubt. It counts from a form of the surface 0.60 eV below the prepared one. One of its adsorbed product's ligands still sits in a hollow of the terrace.", "r²SCAN+rVV10": 1.06, "rev-vdW-DF2": 1.05, "RPBE": 1.26}, {"member": "9", "note": "Its own record lists a doubt. It counts from a form of the surface 0.64 eV below the prepared one.", "r²SCAN+rVV10": 0.44, "rev-vdW-DF2": 0.29, "RPBE": -0.01}], "agreement": {"margin": 0.03, "all methods but RPBE": {"on_each_member's_sign": {"agree": 3, "disagree": 0}, "on_each_pair's_order": {"agree": 2, "disagree": 0, "too_close_to_tell": 1}}, "all methods": {"on_each_member's_sign": {"agree": 2, "disagree": 0, "too_close_to_tell": 1}, "on_each_pair's_order": {"agree": 2, "disagree": 1}}, "rev-vdW-DF2 against r²SCAN+rVV10": {"on_each_member's_sign": {"agree": 3, "disagree": 0}, "on_each_pair's_order": {"agree": 2, "disagree": 0, "too_close_to_tell": 1}, "mean_difference": -0.08, "mean_absolute_difference_as_percent_of_the_mean_size": 9.1, "mean_absolute_difference_in_changes_between_members_as_percent_of_their_mean_size": 20.3}, "RPBE against r²SCAN+rVV10": {"on_each_member's_sign": {"agree": 2, "disagree": 0, "too_close_to_tell": 1}, "on_each_pair's_order": {"agree": 2, "disagree": 1}, "mean_difference": -0.187, "mean_absolute_difference_as_percent_of_the_mean_size": 36.5, "mean_absolute_difference_in_changes_between_members_as_percent_of_their_mean_size": 94.2}}}, {"quantity": "the desorption energy of the lowest adsorbed product found, in eV", "methods_and_checks": ["Plane-wave PAW DFT on slabs in the DFT code, with no zero-point terms. A learned potential proposed the structures, r²SCAN+rVV10 converged them, and any other method is a single point on those. This sort of step hasn't been checked against measurements. In a related check of 14 measured bonds of H, O, Cl and I atoms to metals, r²SCAN+rVV10 overbound by a mean 12% (28% in the four with a halogen), where RPBE erred by 5%. RPBE has no dispersion term, so can put a state that dispersion binds, as it does a large adsorbed molecule, far too high. The methods' agreement is therefore also counted without it."], "members": [{"member": "1", "note": "Its own record lists a doubt.", "r²SCAN+rVV10": 6.63, "rev-vdW-DF2": 5.99, "RPBE": 4.79}, {"member": "4", "note": "Its own record lists a doubt. One of its adsorbed product's ligands still sits in a hollow of the terrace.", "r²SCAN+rVV10": 6.7, "rev-vdW-DF2": 6.02, "RPBE": 4.3}, {"member": "9", "note": "Its own record lists a doubt.", "r²SCAN+rVV10": 5.75, "rev-vdW-DF2": 5.14, "RPBE": 3.89}], "agreement": {"margin": 0.03, "all methods but RPBE": {"on_each_member's_sign": {"agree": 3, "disagree": 0}, "on_each_pair's_order": {"agree": 2, "disagree": 0, "too_close_to_tell": 1}}, "all methods": {"on_each_member's_sign": {"agree": 3, "disagree": 0}, "on_each_pair's_order": {"agree": 2, "disagree": 1}}, "rev-vdW-DF2 against r²SCAN+rVV10": {"on_each_member's_sign": {"agree": 3, "disagree": 0}, "on_each_pair's_order": {"agree": 2, "disagree": 0, "too_close_to_tell": 1}, "mean_difference": -0.643, "mean_absolute_difference_as_percent_of_the_mean_size": 10.1, "mean_absolute_difference_in_changes_between_members_as_percent_of_their_mean_size": 7.4}, "RPBE against r²SCAN+rVV10": {"on_each_member's_sign": {"agree": 3, "disagree": 0}, "on_each_pair's_order": {"agree": 2, "disagree": 1}, "mean_difference": -2.03, "mean_absolute_difference_as_percent_of_the_mean_size": 32.0, "mean_absolute_difference_in_changes_between_members_as_percent_of_their_mean_size": 58.9}}}, {"quantity": "the reaction energy, to the product in the gas, in eV", "methods_and_checks": ["Plane-wave PAW DFT on slabs in the DFT code, with no zero-point terms. A learned potential proposed the structures, r²SCAN+rVV10 converged them, and any other method is a single point on those. This sort of step hasn't been checked against measurements. In a related check of 14 measured bonds of H, O, Cl and I atoms to metals, r²SCAN+rVV10 overbound by a mean 12% (28% in the four with a halogen), where RPBE erred by 5%. RPBE has no dispersion term, so can put a state that dispersion binds, as it does a large adsorbed molecule, far too high. The methods' agreement is therefore also counted without it."], "members": [{"member": "1", "note": "Its own record lists a doubt. It counts from a form of the surface 0.32 eV below the prepared one.", "r²SCAN+rVV10": 7.76, "rev-vdW-DF2": 7.05, "RPBE": 5.62}, {"member": "4", "note": "Its own record lists a doubt. It counts from a form of the surface 0.60 eV below the prepared one. One of its adsorbed product's ligands still sits in a hollow of the terrace.", "r²SCAN+rVV10": 7.76, "rev-vdW-DF2": 7.07, "RPBE": 5.56}, {"member": "9", "note": "Its own record lists a doubt. It counts from a form of the surface 0.64 eV below the prepared one.", "r²SCAN+rVV10": 6.19, "rev-vdW-DF2": 5.43, "RPBE": 3.88}], "agreement": {"margin": 0.03, "all methods but RPBE": {"on_each_member's_sign": {"agree": 3, "disagree": 0}, "on_each_pair's_order": {"agree": 2, "disagree": 0, "too_close_to_tell": 1}}, "all methods": {"on_each_member's_sign": {"agree": 3, "disagree": 0}, "on_each_pair's_order": {"agree": 2, "disagree": 0, "too_close_to_tell": 1}}, "rev-vdW-DF2 against r²SCAN+rVV10": {"on_each_member's_sign": {"agree": 3, "disagree": 0}, "on_each_pair's_order": {"agree": 2, "disagree": 0, "too_close_to_tell": 1}, "mean_difference": -0.72, "mean_absolute_difference_as_percent_of_the_mean_size": 9.9, "mean_absolute_difference_in_changes_between_members_as_percent_of_their_mean_size": 4.5}, "RPBE against r²SCAN+rVV10": {"on_each_member's_sign": {"agree": 3, "disagree": 0}, "on_each_pair's_order": {"agree": 2, "disagree": 0, "too_close_to_tell": 1}, "mean_difference": -2.22, "mean_absolute_difference_as_percent_of_the_mean_size": 30.6, "mean_absolute_difference_in_changes_between_members_as_percent_of_their_mean_size": 10.8}}}]}